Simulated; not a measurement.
{"formula": "Sc6GeSb2Te3", "space_group": "C2/m", "property": "Mössbauer parameters", "of": {"nucleus": "121Sb"}, "method": {"name": "r²SCAN", "program": "dft", "known_error": "In our tests its isomer shifts missed 16 measured ones by 0.5 mm/s on average, and its quadrupole couplings missed 83 measured ones of various elements, three of them Sb's, by 10% in the median."}, "notes": ["The parameters are for atoms at rest. Velocities are for the γ ray of 37.13 keV. The coupling is eQVzz, for the ground level's tabulated quadrupole moment Q of −543 mb (Stone, IAEA, INDC(NDS)-0833, 2021).", "The isomer shift is against InSb, from the density at the nucleus by a straight line that is fitted to the measured shifts of 16 sites. In our tests that line put InSb itself at +0.47 mm/s, and not at zero. How well it ranks similar crystals hasn't been tested.", "Spin–orbit coupling is left out, which can move the gradients at and beside Sb and Te. In our tests it moved some heavy elements' by next to nothing, and Bi's in Bi₂Se₃ by over half."], "caution": "Some of these results are doubtful; see the notes after them.", "values": {"sites": {"Sb": {"isomer_shift_mm_per_s": 1.51, "quadrupole_coupling_mm_per_s": -0.34, "Vzz_1e21_V_per_m2": 0.77, "asymmetry": 0.41, "Vzz_axis": "along a (towards a neighbouring Sc)"}}}, "structure": {"cell": {"a": 18.029, "b": 4.106, "c": 8.291, "beta": 103.6}, "sites": [["Sc", "4i", 0.1533, 0, 0.0818], ["Sc", "4i", 0.1673, 0, 0.5756], ["Sc", "4i", 0.4991, 0, 0.7786], ["Ge", "2a", 0, 0, 0], ["Sb", "4i", 0.3333, 0, 0.6678], ["Te", "2c", 0, 0, 0.5], ["Te", "4i", 0.3305, 0, 0.1657]], "relaxed_in": "r²SCAN", "starting_structure": "a calculated one from the Alexandria database"}, "ground_state": {"method": "r²SCAN", "program": "dft", "energy_above_hull_meV_per_atom": 17, "magnetic_order": "none"}, "notes_on_the_results": {"notes": ["At Sb, a coarser mesh of k-points changes the quadrupole coupling by 0.02 mm/s.", "By Löwdin's projections, Sb's valence shell holds 1.59 s and 4.12 p electrons, of which the p orbital along the axis of Vzz holds 1.38 electrons, and the two across it 1.37 each on average. These counts move charge from anions to cations, so they compare only between sites with like neighbours, and to about 0.03 electron. In our tests an imbalance of under 0.2 electron followed the gradient poorly. In a few test crystals an s electron was worth about −19 mm/s of shift, and a p electron +1."]}, "run_times": {"this_property": ["r²SCAN single point with electric field gradients, 2 runs (12 atoms): 15 s (288 k-points) and 31 s (756 k-points) on 16 vCPUs (AMD EPYC).", "r²SCAN single point (12 atoms, 288 k-points): 19 s on 16 vCPUs (AMD EPYC).", "Together these used 17 vCPU-minutes."]}}